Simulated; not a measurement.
{"formula": "C5H9Al3FN2O12P3", "space_group": "P-1", "property": "band gap under pressure", "method": {"name": "r²SCAN+rVV10, from cells of slightly less and more volume with the shape and atoms relaxed, at 0 K", "program": "dft", "known_error": "In our tests of r²SCAN on nine mostly stiff crystals without moments, the gap's dE/d ln V was on average 1.0 eV from the measured one and its dE/dP 7 meV per GPa, though a soft crystal's error per GPa can be many times that."}, "notes": ["The remaining notes are on the crystal's structure and ground state.", "The gap in r²SCAN+rVV10 is typically 20 to 30% too narrow, by our tests."], "caution": "Some of these results are doubtful; see the notes after them.", "values": {"gap_slope_with_pressure_meV_per_GPa": null, "gap_slope_with_log_volume_eV": null, "least_direct_gap_slope_with_log_volume_eV": null, "hydrostatic_bulk_modulus_GPa": null}, "structure": {"cell": {"a": 9.012, "b": 9.198, "c": 9.282, "alpha": 75.03, "beta": 87.31, "gamma": 90.09}, "sites": [["N", "2i", 0.1117, 0.0548, 0.2994], ["N", "2i", 0.1201, 0.2034, 0.4454], ["H", "2i", 0.0383, 0.6755, 0.4645], ["H", "2i", 0.0659, 0.7919, 0.6943], ["H", "2i", 0.0619, 0.0185, 0.8071], ["H", "2i", 0.0973, 0.8637, 0.2213], ["H", "2i", 0.1059, 0.0361, 0.0804], ["H", "2i", 0.123, 0.4298, 0.4481], ["H", "2i", 0.134, 0.2982, 0.6247], ["H", "2i", 0.3204, 0.9459, 0.3498], ["H", "2i", 0.3278, 0.1321, 0.543], ["Al", "2i", 0.1613, 0.6202, 0.0742], ["Al", "2i", 0.3886, 0.6146, 0.6562], ["Al", "2i", 0.4318, 0.1327, 0.913], ["C", "2i", 0.0392, 0.1623, 0.3452], ["C", "2i", 0.059, 0.979, 0.1908], ["C", "2i", 0.0819, 0.3219, 0.5179], ["C", "2i", 0.2429, 0.0275, 0.3712], ["C", "2i", 0.2481, 0.1207, 0.4634], ["P", "2i", 0.1899, 0.3799, 0.9092], ["P", "2i", 0.3572, 0.8326, 0.8505], ["P", "2i", 0.3802, 0.6248, 0.3273], ["O", "2i", 0.0255, 0.3696, 0.8765], ["O", "2i", 0.2014, 0.4428, 0.047], ["O", "2i", 0.2011, 0.7633, 0.9124], ["O", "2i", 0.2455, 0.6445, 0.2304], ["O", "2i", 0.2632, 0.4916, 0.7729], ["O", "2i", 0.2557, 0.2256, 0.9342], ["O", "2i", 0.32, 0.6475, 0.4778], ["O", "2i", 0.3478, 0.0032, 0.8105], ["O", "2i", 0.3913, 0.7845, 0.7044], ["O", "2i", 0.4347, 0.4619, 0.3505], ["O", "2i", 0.4699, 0.7659, 0.966], ["O", "2i", 0.5044, 0.7364, 0.2642], ["F", "2i", 0.3927, 0.9795, 0.0858]], "relaxed_in": "r²SCAN+rVV10", "starting_structure": "a measured one from the Crystallography Open Database"}, "ground_state": {"method": "r²SCAN+rVV10", "program": "dft", "energy_above_hull_meV_per_atom": 91, "band_gap_eV": 4.9, "magnetic_order": "none"}, "notes_on_the_results": {"notes": ["Under pressure the structure rearranges, with atoms moving by up to 0.22 Å, so the numbers that follow may be far off, and don't count as results. With 2% less and more volume (steps of 0.02 in ln V), and the shape and atoms relaxed, the pressure changes by +0.66 and −0.64 GPa, which is a bulk modulus of 32.5 GPa. Each 1% of volume changes a by 0.31%, b by 0.22% and c by 0.28%, and the angles too. The r²SCAN+rVV10 gap changes by −40 meV when squeezed and by +40 meV when stretched, so dE/d ln V is 1.98 eV and dE/dP is −60.9 meV per GPa. The least direct gap changes by −38 meV when squeezed and by +39 meV when stretched, so its dE/d ln V is 1.93 eV and its dE/dP is −59.4 meV per GPa."]}, "run_times": {"this_property": ["r²SCAN+rVV10 relaxation in a fixed cell, 11 runs (70 atoms, 60 k-points): from 48 s (1 step) to 5.8 min (8 steps) on 16 vCPUs, summing to 38 min.", "r²SCAN+rVV10 single point with band energies, 3 runs (70 atoms, 18 k-points): from 21 s (bands at 29 k-points) to 49 s (bands at 56 k-points) on 16 vCPUs, summing to 97 s.", "Together these used 11 vCPU-hours."]}}